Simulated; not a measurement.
{"formula": "Mg2Pd4SnSb", "space_group": "R-3m", "property": "relaxed structure and formation energy", "method": {"name": "r²SCAN", "program": "dft", "known_error": "On alloys and other crystals with few anions or none in our tests, it missed measured formation enthalpies by 0.05 eV per atom and volumes by 1.5% on average. Its competing phases and elements may have used any of our builds. Put on one zero, their energies agreed within 0.13 meV per atom in nine of ten, but about one magnetic run in fifty ended in another state."}, "notes": ["A learned potential took the relaxation's first steps, and DFT finished it. No distortion of lower symmetry was looked for, except any that an order of spins or orbitals brings, so the crystal may be unstable against one.", "The values with spin–orbit coupling rest on a further run, with no atom moved. All the others leave it out.", "The hull is built from a list of measured and predicted phases of these elements, in the same method. Most of those were relaxed by a learned potential and then loosely by DFT, which in a few left the potential's cell as it was.", "In our tests the cohesive energies of 22 transition metals missed by 0.4 eV per atom on average, and a compound carries its elements' errors in proportion.", "The states at the Fermi level are averaged over about 0.1 eV.", "A label such as Pd1 counts that element's sites, in the structure's order.", "Our list of phases has no other structure of this formula, so none was compared.", "r²SCAN puts grey tin, the reference for Sn, about 0.1 eV per atom too far below white tin, the metal (against the real difference in Mehl et al., arXiv:2010.07168). So a metal's formation energy can be about 0.1 eV too high for each Sn atom, as our fit to measured intermetallics also finds, with a wide scatter. That changes its energy above the hull only where elemental Sn is a competing phase."], "structure": {"cell": {"a": 4.566, "c": 22.446}, "sites": [["Mg", "6c", 0, 0, 0.2507], ["Pd", "6c", 0, 0, 0.1241], ["Pd", "6c", 0, 0, 0.3742], ["Sn", "3a", 0, 0, 0], ["Sb", "3b", 0, 0, 0.5]], "relaxed_in": "r²SCAN", "before_relaxation": {"source": "a calculated one from the Alexandria database", "space_group": "R-3m", "cell": {"a": 4.602, "c": 22.695}, "sites": [["Mg", "6c", 0, 0, 0.2509], ["Pd", "6c", 0, 0, 0.1251], ["Pd", "6c", 0, 0, 0.3739], ["Sn", "3a", 0, 0, 0], ["Sb", "3b", 0, 0, 0.5]]}}, "values": {"formation_energy_eV_per_atom": -0.627, "energy_above_hull_meV_per_atom": 25, "cohesive_energy_eV_per_atom": 3.83, "band_gap_eV": 0.0, "states_at_fermi_level_per_eV_per_atom": 0.34, "unenhanced_sommerfeld_coefficient_mJ_per_K2_per_mol_of_atoms": 0.79, "density_g_per_cm3": 8.79, "volume_Å3_per_atom": 16.89, "magnetic_order": "none", "formation_energy_with_spin_orbit_eV_per_atom": -0.619, "band_gap_with_spin_orbit_eV": 0.0, "states_at_fermi_level_with_spin_orbit_per_eV_per_atom": 0.34, "dimensions_of_bonding": 3, "is_polar": false, "nearest_neighbours_Å": {"Mg–Pd": 2.77, "Pd–Sn": 2.79, "Pd–Sb": 2.8}, "neighbours": {"Mg": "8 Pd (1 at 2.77, 6 at 2.80 and 1 at 2.84 Å), 3 Sn at 3.22 Å and 3 Sb at 3.24 Å", "Pd1": "1 Sn at 2.79 Å, 4 Mg (3 at 2.80 and 1 at 2.84 Å), 3 Sb at 2.80 Å and 6 Pd (3 at 3.23 and 3 at 3.26 Å)", "Pd2": "4 Mg (1 at 2.77 and 3 at 2.80 Å), 3 Sn at 2.79 Å, 1 Sb at 2.82 Å and 6 Pd (3 at 3.21 and 3 at 3.23 Å)", "Sn": "8 Pd at 2.79 Å and 6 Mg at 3.22 Å", "Sb": "8 Pd (6 at 2.80 and 2 at 2.82 Å) and 6 Mg at 3.24 Å"}, "lowest_mixture_of_other_formulas": [{"formula": "MgPdSb", "space_group": "F-43m", "share_of_atoms": 0.375, "formation_energy_eV_per_atom": -0.668, "structure_is_from": "the Materials Project"}, {"formula": "Mg2Pd5Sn", "space_group": "Pbam", "share_of_atoms": 0.333, "formation_energy_eV_per_atom": -0.673, "structure_is_from": "Alexandria"}, {"formula": "MgPd2Sn", "space_group": "Fm-3m", "share_of_atoms": 0.167, "formation_energy_eV_per_atom": -0.666, "structure_is_from": "the Materials Project"}, {"formula": "Pd2Sn", "space_group": "Pnma", "share_of_atoms": 0.125, "formation_energy_eV_per_atom": -0.528, "structure_is_from": "the Materials Project"}], "energy_above_that_mixture_meV_per_atom": 25}, "notes_on_the_results": {"notes": ["The formation energy is relative to hcp Mg, fcc Pd (ferromagnetic in r²SCAN, unlike the real metal; the moments lower that metal by about 10 meV per Pd atom), grey Sn and rhombohedral Sb.", "No lower state came from starting with parallel spins."]}, "run_times": {"relaxation_and_ground_state": ["The learned potential PET-MAD, first guess at the structure, which DFT may not use (8 atoms): 9 s on 4 vCPUs (Intel Xeon).", "r²SCAN single point, 5 runs (8 atoms): from 8 s (256 k-points, light settings) to 20 s (864 k-points) on 4 vCPUs (AMD EPYC), summing to 60 s.", "r²SCAN relaxation (8 atoms, 256 k-points, 5 steps): 14 s on 4 vCPUs (AMD EPYC).", "r²SCAN relaxation (8 atoms, 864 k-points, 4 steps): 12 s on 16 vCPUs (AMD EPYC).", "r²SCAN single point with band energies (8 atoms, 392 k-points, bands at 180 k-points): 10 s on 16 vCPUs (AMD EPYC).", "r²SCAN single point with density of states (8 atoms, 196 k-points, 1,568-point k-mesh for the density of states): 21 s on 4 vCPUs (AMD EPYC).", "r²SCAN+SOC single point with density of states (8 atoms, 196 k-points, 1,568-point k-mesh for the density of states): 22 s on 16 vCPUs (AMD EPYC).", "Together these used 19 vCPU-minutes."]}}